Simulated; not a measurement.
{"formula": "NaCeZrS4", "space_group": "Imma", "property": "relaxed structure and formation energy", "method": {"name": "r²SCAN+rVV10", "program": "dft", "known_error": "On compounds with a large volume per atom in our tests, it missed measured formation enthalpies by 0.06 eV per atom and volumes by 1.7% on average. Its competing phases and elements may have used any of our builds. Put on one zero, their energies agreed within 0.13 meV per atom in nine of ten, but about one magnetic run in fifty ended in another state."}, "notes": ["A learned potential took the relaxation's first steps, and DFT finished it. No distortion of lower symmetry was looked for, except any that an order of spins or orbitals brings, so the crystal may be unstable against one.", "The hull is built from a list of measured and predicted phases of these elements, in the same method. Most of those were relaxed by a learned potential and then loosely by DFT, which in a few left the potential's cell as it was.", "In our tests the cohesive energies of 22 transition metals missed by 0.4 eV per atom on average, and a compound carries its elements' errors in proportion.", "The states at the Fermi level are averaged over about 0.1 eV.", "A label such as S1 counts that element's sites, in the structure's order.", "The formation energy is relative to bcc Na, fcc Ce, ω-Zr (lower in r²SCAN+rVV10 than its usual form) and orthorhombic S₈.", "Our list of phases has no other structure of this formula, so none was compared.", "r²SCAN leaves the 4f electron of trivalent Ce at the Fermi level, which can make an insulator a metal. A partly filled 4f shell has several states in r²SCAN, and a calculation can end in one that is up to 0.1 eV per atom above the lowest.", "r²SCAN+rVV10 can give a metal moments that are too large, or that the real one lacks, and can choose the wrong order.", "The moment on Ce is the spin alone, without the orbital moment, which opposes the spin and is usually larger."], "caution": "Some of these results are doubtful; see the notes after them.", "values": {"formation_energy_eV_per_atom": -1.921, "energy_above_hull_meV_per_atom": 101, "cohesive_energy_eV_per_atom": 5.32, "band_gap_eV": 0.0, "states_at_fermi_level_per_eV_per_atom": 0.31, "unenhanced_sommerfeld_coefficient_mJ_per_K2_per_mol_of_atoms": 0.74, "density_g_per_cm3": 3.49, "volume_Å3_per_atom": 26.03, "magnetic_order": "ferromagnetic", "kind_of_order_is_decided_in_this_method": false, "net_moment_μB_per_formula_unit": 0.98, "dimensions_of_bonding": 3, "is_polar": false, "nearest_neighbours_Å": {"Zr–S": 2.56, "Na–S": 2.68, "Ce–S": 2.82}, "neighbours": {"Na": "4 S (2 at 2.68 and 2 at 2.76 Å) [NaS₄ tetrahedron, angles 93 to 122°]", "Ce": "6 S (4 at 2.82 and 2 at 2.85 Å) [CeS₆ octahedron, angles 79 to 101°]", "Zr": "6 S (2 at 2.56 and 4 at 2.60 Å) [ZrS₆ octahedron, angles 86 to 94°]", "S1": "2 Zr at 2.60 Å, 1 Na at 2.76 Å and 1 Ce at 2.85 Å", "S2": "1 Zr at 2.56 Å, 1 Na at 2.68 Å and 2 Ce at 2.82 Å"}, "shortest_distances_of_other_pairs_Å": {"Zr–Zr": 3.8}, "lowest_mixture_of_other_formulas": [{"formula": "Ce2ZrS5", "space_group": "Pnma", "share_of_atoms": 0.571, "formation_energy_eV_per_atom": -2.246, "structure_is_from": "the Materials Project"}, {"formula": "Na2ZrS3", "space_group": "C2/m", "share_of_atoms": 0.429, "formation_energy_eV_per_atom": -1.724, "structure_is_from": "the Materials Project"}], "energy_above_that_mixture_meV_per_atom": 101}, "structure": {"cell": {"a": 7.606, "b": 8.373, "c": 11.446}, "sites": [["Na", "4e", 0, 0.25, 0.635], ["Ce", "4a", 0, 0, 0], ["Zr", "4c", 0.25, 0.25, 0.25], ["S", "8h", 0, 0.0381, 0.2477], ["S", "8i", 0.2447, 0.25, 0.0268]], "relaxed_in": "r²SCAN+rVV10", "before_relaxation": {"source": "a calculated one from the Alexandria database", "space_group": "Imma", "cell": {"a": 7.631, "b": 8.429, "c": 11.408}, "sites": [["Na", "4e", 0, 0.25, 0.6366], ["Ce", "4a", 0, 0, 0], ["Zr", "4c", 0.25, 0.25, 0.25], ["S", "8h", 0, 0.0378, 0.2456], ["S", "8i", 0.2381, 0.25, 0.0234]]}}, "notes_on_the_results": {"notes": ["Through its 4 S, Na shares corners with 6 Ce and 6 Zr. Through its 6 S, Ce shares edges with 2 Ce and 4 Zr, and corners with 6 Na. Through its 6 S, Zr shares edges with 4 Ce and 2 Zr, and corners with 6 Na.", "The magnetic order is undecided, since the lowest states are too close to rank with confidence."]}, "run_times": {"relaxation_and_ground_state": ["The learned potential PET-MAD, first guess at the structure, which DFT may not use (14 atoms): 8 s on 4 vCPUs (AMD EPYC).", "r²SCAN+rVV10 single point (14 atoms, 3×3×3 k-mesh, spin-polarised): 3.5 min on 4 vCPUs (Intel Xeon).", "r²SCAN+rVV10 single point, 6 runs (spin-polarised): from 44 s (14 atoms, 5×5×5 k-mesh, light settings) to 2.6 min (14 atoms, 288 k-points) on 16 vCPUs (Intel Xeon), summing to 9.6 min.", "r²SCAN+rVV10 relaxation (14 atoms, 5×5×5 k-mesh, spin-polarised, 7 steps): 7.6 min on 16 vCPUs (Intel Xeon).", "r²SCAN+rVV10 single point, 5 runs: from 10 s (14 atoms, 5×5×5 k-mesh, light settings) to 1.9 min (28 atoms, 144 k-points, spin-polarised) on 16 vCPUs (Intel Xeon), summing to 5.6 min.", "r²SCAN+rVV10 single point with band energies, 2 runs (14 atoms, 288 k-points, spin-polarised): 3.2 min (bands at 102 k-points) and 3.7 min (bands at 19 k-points) on 16 vCPUs (Intel Xeon).", "Together these used 8.2 vCPU-hours."]}}